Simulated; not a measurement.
{"formula": "Ti(TeO3)2", "space_group": "P2_1/c", "property": "lattice thermal conductivity", "of": {"temperature_K": 300}, "method": {"name": "the phonons' Boltzmann equation with three-phonon, four-phonon and isotope scattering, and wave-like tunnelling between branches, on forces from r²SCAN", "program": "The DFT code, phono3py 4.13 and FourPhonon 1.3, with our own scripts for the force constants", "known_error": "In our test of r²SCAN near 300 K on 7 crystals with such strongly damped phonons, it was typically a factor of 1.4 from the measured value, and mostly too low."}, "notes": ["The crystal is taken as perfectly ordered, and any mixing of its elements on one kind of site, as in a solid solution, would usually lower the conductivity, and greatly if their masses differ widely.", "The conductivity is a mean over directions, for the perfect lattice as it is at 0 K, whether or not that survives to this temperature.", "The force constants were fitted to the forces in 78 randomly displaced supercells, with Born charges found by perturbation theory with r²SCAN.", "The strongest bonds set the cubic forces' share, which says little of a loosely held atom.", "The carriers' medians are weighted by the heat that each mode carries, and that of the free path needn't be the product of the other two. These medians follow whichever modes still carry the heat, so more scattering can raise them.", "Branches are counted from the lowest at each wavevector.", "The phonons' mesh has 385 wavevectors, and a listed mode's share of the heat is that of all its equivalent wavevectors together. The modes nearest Γ also stand for the longer waves that the mesh misses, so their shares, and those of the lowest frequencies, depend on the mesh. The four-phonon rates are sampled at random, so the lifetime and share of a mode that is scattered mostly that way can be far off.", "Tunnelling between branches is in the conductivity, and is left out of the shares of the heat and of the medians. Tunnelling isn't calculated again for any figure in grains, with one isotope or without four-phonon scattering.", "The grains' walls are taken to scatter every phonon.", "Wavevectors q are in the reciprocal axes of the conventional cell.", "The values leave out spin–orbit coupling.", "The remaining notes are on the crystal's structure and ground state.", "The gap in r²SCAN is typically 20 to 30% too narrow, by our tests."], "caution": "Some of these results are doubtful; see the notes after them.", "structure": {"cell": {"a": 4.881, "b": 8.436, "c": 7.145, "beta": 110.02}, "sites": [["Ti", "2a", 0, 0, 0], ["Te", "4e", 0.3968, 0.1494, 0.6847], ["O", "4e", 0.1108, 0.0664, 0.7749], ["O", "4e", 0.2857, 0.137, 0.1858], ["O", "4e", 0.2987, 0.6687, 0.5702]], "relaxed_in": "r²SCAN", "starting_structure": "a guess, made by putting other elements into another crystal's structure, and relaxing or resizing it with learned potentials"}, "values": {"conductivity_W_per_m_K": 1.5, "conductivity_by_axis_W_per_m_K": {"a": 1.7, "b": 1.6, "c": 1.1}, "principal_conductivities_W_per_m_K": [1.1, 1.6, 1.9], "isotopically_pure_conductivity_W_per_m_K": 1.5, "conductivity_in_100_nm_grains_W_per_m_K": 1.3, "lattice_thermal_diffusivity_mm2_per_s": 0.73, "isochoric_heat_capacity_MJ_per_m3_K": 2.07, "heat_carriers": {"median_free_path_nm": 5.2, "median_speed_km_per_s": 2.0, "median_lifetime_ps": 3.0, "percent_of_heat_capacity_that_carries_half_the_heat": 1.4}, "frequency_below_which_heat_is_carried_cm-1": {"50%": 48, "90%": 295}, "percent_of_heat_by_frequency_cm-1": {"0 to 50": 54, "50 to 100": 17, "100 to 150": 7, "150 to 200": 5, "200 to 250": 5, "250 to 300": 3, "300 to 350": 2, "350 to 400": 2, "400 to 450": 1, "over 450": 4}, "percent_of_heat_by_branch": {"1": 18, "2": 21, "3": 14, "4": 3, "5": 9, "6": 3, "7 to 54": 33}, "modes_that_carry_the_most_heat": [{"branch": 2, "at": "q = (0, 1/5, 0)", "equivalent_wavevectors": 2, "frequency_cm-1": 29, "speed_km_per_s": 3.4, "lifetime_ps": 20, "percent_of_heat": 3.6}, {"branch": 3, "at": "q = (1/11, 0, 0)", "equivalent_wavevectors": 2, "frequency_cm-1": 31, "speed_km_per_s": 4.5, "lifetime_ps": 16, "percent_of_heat": 3.6}, {"branch": 2, "at": "q = (1/11, 1/5, −1/7)", "equivalent_wavevectors": 4, "frequency_cm-1": 33, "speed_km_per_s": 3.1, "lifetime_ps": 13, "percent_of_heat": 2.8}, {"branch": 3, "at": "q = (0, 0, 1/7)", "equivalent_wavevectors": 2, "frequency_cm-1": 23, "speed_km_per_s": 3.5, "lifetime_ps": 17, "percent_of_heat": 2.5}, {"branch": 2, "at": "q = (0, 0, 1/7)", "equivalent_wavevectors": 2, "frequency_cm-1": 21, "speed_km_per_s": 2.9, "lifetime_ps": 22, "percent_of_heat": 2.2}, {"branch": 1, "at": "q = (1/11, 1/5, 0)", "equivalent_wavevectors": 4, "frequency_cm-1": 18, "speed_km_per_s": 2.7, "lifetime_ps": 12, "percent_of_heat": 2.2}, {"branch": 2, "at": "q = (0, 1/5, 1/7)", "equivalent_wavevectors": 4, "frequency_cm-1": 25, "speed_km_per_s": 2.2, "lifetime_ps": 15, "percent_of_heat": 1.6}, {"branch": 5, "at": "q = (0, 1/5, 1/7)", "equivalent_wavevectors": 4, "frequency_cm-1": 49, "speed_km_per_s": 3.5, "lifetime_ps": 5.6, "percent_of_heat": 1.6}], "heat_capacity_weighted_anharmonic_linewidth_percent_of_frequency": 4.8, "cubic_forces_at_classical_thermal_displacements_percent_of_harmonic": 16, "four_phonon_percent_of_heat_carrying_phonons_scattering": 22, "tunnelling_percent_of_conductivity": 28}, "ground_state": {"method": "r²SCAN", "program": "dft", "energy_above_hull_meV_per_atom": 25, "magnetic_order": "none"}, "notes_on_the_results": {"notes": ["The direction of the lowest principal value lies 8° from c.", "The conductivity would be 27% higher without four-phonon scattering, and unchanged in the relaxation-time approximation.", "Our own correction for the longest sound waves, which phono3py's mesh samples poorly, gives 10% of the conductivity.", "At 300 K its phonons are strongly damped. Heat then also shifts their frequencies, which is left out, and can change the value by a third or more.", "A separate calculation of its harmonic spectrum, by frozen waves, found no imaginary mode at its own wavevectors."]}, "run_times": {"this_property": ["Drawing of randomly displaced supercells: 2 s on 4 vCPUs (AMD EPYC).", "r²SCAN single point, 74 runs: from 10 s (54 atoms, 2×2×2 k-mesh) to 70 s (90 atoms, 6 k-points) on 16 vCPUs, summing to 40 min.", "r²SCAN single point, 8 runs: from 46 s (54 atoms, 4 k-points) to 74 s (72 atoms, 3 k-points) on 4 vCPUs (AMD EPYC), summing to 7.7 min.", "r²SCAN DFPT permittivity and Born charges with their ground state (18 atoms, 40 k-points, 192-point k-mesh for the field's response in a reduced basis): 6.1 min on 16 vCPUs (AMD EPYC).", "phono3py and FourPhonon, phonon Boltzmann transport with three-phonon scattering and randomly sampled four-phonon processes, after a fit of force constants to given forces (18 atoms, 385 three-phonon q-points): 7.2 min on 16 vCPUs (AMD EPYC).", "Together these used 15 vCPU-hours."]}}